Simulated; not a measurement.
{"formula": "Nb2O5", "space_group": "C2/m", "property": "phonon spectrum", "method": {"name": "harmonic phonons by finite displacements in r²SCAN", "program": "The DFT code for the forces and phonopy 4.13 for the dynamical matrices, with our own scripts for the force constants, their interpolation and the sums", "known_error": "In our tests of r²SCAN on insulators without moments, the highest optical frequency at Γ, without any longitudinal shift, was typically 1.3% from the measured one (91 crystals) and the entropy at 298 K 1.2% (62), with nine in ten within about 6 and 4%, but one soft polar mode was 30% too low. Those tests had phonopy's usual interpolation, and not this one, which hasn't been tested against measurement. It's least sure for the softest sound waves, which it can make too stiff or too soft, and so for the displacements, above all in layers, chains or molecules."}, "notes": ["The force constants are from frozen waves at 14 distinct wavevectors, on a superlattice that is at least 11 Å across. One further wave was calculated apart, and the interpolation doesn't use it.", "The LO–TO splitting is from Born charges and ε∞ found by perturbation theory with r²SCAN.", "The optical frequencies at Γ are without the shift of the longitudinal modes.", "The sums over the modes are given whether or not the crystal survives to each temperature, and leave out anharmonicity and thermal expansion.", "An instability between the calculated wavevectors could be missed, as could a weak one to a uniform strain.", "The Debye temperature is that of a Debye spectrum with the same mean frequency, and can lie far from the usual one, which rests on the sound waves.", "Wavevectors q are in the reciprocal axes of the conventional cell.", "The remaining notes are on the crystal's structure and ground state.", "The gap in r²SCAN is typically 20 to 30% too narrow, by our tests."], "caution": "The crystal's structure or ground state is in some doubt; see the notes after the results.", "values": {"has_imaginary_modes": false, "highest_frequency_cm-1": 1011, "optical_frequencies_at_gamma_cm-1": [125, 137, 153, 215, 225, 226, 234, 299, 304, 317, 354, 373, 485, 498, 640, 706, 728, 826], "highest_longitudinal_frequency_at_gamma_cm-1": 988, "frequencies_at_zone_boundary_cm-1": {"q = (1, 0, 0)": [40, 76, 85, 130, 164, 175, 209, 214, 238, 259, 295, 302, 321, 349, 470, 484, 578, 640, 724, 726, 983], "q = (0, 0, 1/2)": [58, 75, 114, 139, 181, 232, 258, 265, 278, 284, 299, 335, 341, 380, 407, 464, 482, 628, 725, 965, 992], "q = (1/2, 1/2, 1/2)": [82, 111, 133, 147, 156, 257, 265, 273, 286, 350, 358, 362, 378, 383, 411, 415, 602, 692, 738, 965, 980], "q = (1, 0, 1/2)": [90, 122, 126, 181, 202, 211, 246, 248, 274, 287, 290, 305, 374, 383, 460, 464, 496, 628, 715, 956, 1011], "q = (1/2, 1/2, 0)": [99, 124, 142, 161, 199, 204, 226, 235, 296, 304, 320, 324, 380, 385, 407, 414, 620, 712, 713, 814, 887]}, "dispersion_cm-1": {"(ζ, 0, 0)": {"ζ = 0": [0, 0, 0, 125, 137, 153, 225, 226, 234, 260, 299, 306, 337, 354, 485, 498, 554, 640, 723, 728, 986], "ζ = 1/4*": [15, 22, 51, 125, 136, 155, 220, 230, 232, 260, 298, 307, 335, 353, 485, 493, 558, 640, 723, 728, 985], "ζ = 1/2": [28, 43, 88, 131, 133, 159, 215, 228, 234, 260, 296, 308, 328, 351, 483, 484, 567, 640, 723, 727, 984], "ζ = 3/4*": [36, 63, 92, 130, 158, 162, 210, 221, 237, 260, 295, 306, 322, 350, 474, 484, 575, 640, 724, 726, 983], "ζ = 1": [40, 76, 85, 130, 164, 175, 209, 214, 238, 259, 295, 302, 321, 349, 470, 484, 578, 640, 724, 726, 983]}, "(0, ζ, 0)": {"ζ = 0": [0, 0, 0, 125, 137, 156, 215, 226, 234, 299, 304, 308, 317, 354, 373, 498, 640, 706, 728, 826, 828], "ζ = 1/4*": [72, 81, 132, 155, 176, 187, 209, 235, 284, 293, 306, 317, 325, 356, 383, 473, 633, 721, 737, 833, 851], "ζ = 1/2": [101, 127, 141, 159, 196, 206, 226, 236, 297, 304, 318, 327, 376, 386, 403, 419, 620, 712, 713, 814, 887], "ζ = 3/4*": [99, 110, 119, 153, 189, 198, 218, 224, 266, 296, 308, 314, 336, 354, 429, 443, 563, 722, 738, 773, 945], "ζ = 1": [40, 76, 85, 130, 164, 175, 209, 214, 238, 259, 295, 302, 321, 349, 470, 484, 578, 640, 724, 726, 983]}, "(0, 0, ζ)": {"ζ = 0": [0, 0, 0, 125, 137, 153, 218, 225, 226, 234, 299, 304, 343, 354, 401, 485, 498, 640, 728, 819, 985], "ζ = 1/8*": [33, 35, 69, 140, 159, 161, 207, 230, 232, 236, 297, 322, 337, 357, 398, 486, 496, 639, 729, 845, 991], "ζ = 1/4*": [54, 56, 141, 144, 170, 175, 217, 243, 247, 257, 305, 324, 336, 369, 397, 484, 491, 636, 726, 903, 998], "ζ = 3/8*": [59, 70, 129, 142, 181, 208, 251, 258, 268, 276, 305, 327, 339, 380, 402, 472, 485, 631, 725, 949, 996], "ζ = 1/2": [58, 75, 114, 139, 181, 232, 258, 265, 278, 284, 299, 335, 341, 380, 407, 464, 482, 628, 725, 965, 992]}}, "density_of_states": {"bin_width_cm-1": 100, "percent_of_modes": [4, 21, 22, 21, 9, 2, 5, 7, 2, 6, 1]}, "mean_frequency_cm-1": 380, "mean_frequency_by_element_cm-1": {"Nb": 263, "O": 428}, "debye_temperature_of_the_mean_frequency_K": 730, "widest_gap_cm-1": 0, "zero_point_energy_meV_per_atom": 70.8, "vibrational_free_energy_meV_per_atom": {"50 K": 71, "100 K": 69, "200 K": 61, "298 K": 45, "600 K": -39, "1000 K": -205}, "vibrational_entropy_J_per_K_mol_atoms": {"50 K": 0.9, "100 K": 4.2, "200 K": 12.1, "298 K": 18.8, "600 K": 33.5, "1000 K": 45.6}, "isochoric_heat_capacity_J_per_K_mol_atoms": {"50 K": 2.4, "100 K": 7.7, "200 K": 15.0, "298 K": 18.7, "600 K": 22.8, "1000 K": 24.1}, "isochoric_specific_heat_at_298_K_J_per_g_K": 0.491, "mean_on_site_force_constant_N_per_m": {"Nb": 536, "O": 234}, "rms_displacement_along_one_axis_at_298_K_Å": {"Nb": 0.061, "O": 0.094}, "rms_displacement_along_one_axis_at_0_K_Å": {"Nb": 0.032, "O": 0.06}, "rms_displacement_by_axis_at_298_K_Å": {"Nb": {"a": 0.061, "b": 0.062, "c": 0.058}, "O": {"a": 0.09, "b": 0.102, "c": 0.088}}}, "measured": ["Measured on Nb2O5 (phase not stated): heat capacity 132.1 J/(mol K) (298 K).", "Measured on Nb2O5 (phase not stated): heat capacity 31.58 cal/(mol K) (298 K).", "Measured on Nb2O5 (phase not stated): heat capacity 133.5 J/(mol K).", "Measured: highest zone-centre phonon 995 cm⁻¹ (N, 298 K).", "Measured on Nb2O5 (high-temperature form, P2/m): standard entropy 137.2 J/(mol K).", "Measured on Nb2O5 (phase not stated): standard entropy 137.3 J/(mol K) (powder, 298.15 K).", "Measured on Nb2O5 (high-temperature form, P2/m): standard entropy 19.6 J/(K·mol of atoms)."], "structure": {"cell": {"a": 12.895, "b": 3.824, "c": 3.983, "beta": 90.7}, "sites": [["Nb", "4i", 0.1463, 0, 0.0664], ["O", "2a", 0, 0, 0], ["O", "4i", 0.1487, 0, 0.512], ["O", "4i", 0.3152, 0, 0.996]], "relaxed_in": "r²SCAN", "starting_structure": "a calculated one from the Materials Project"}, "ground_state": {"method": "r²SCAN", "program": "dft", "energy_above_hull_meV_per_atom": 8, "magnetic_order": "none"}, "notes_on_the_results": {"notes": ["For the interpolation, each force constant, apart from the dipoles' part, which is summed by Ewald's method, is shared among its pair's periodic images, with weights that fall as the seventh power of their distance, and the shares are then adjusted to meet Born and Huang's conditions of rotational invariance and zero stress. That leaves the modes at the superlattice's own wavevectors as they were calculated.", "Calculated apart, the lowest mode is 36 cm⁻¹ at q = (1/4, 0, −1/8), where the interpolation gives 38.", "The zone's boundary is listed only where a wave doubles the cell. The softest mode there has 70% of its kinetic energy on Nb and 30% on O, and moves the atoms mostly along b. O moves furthest.", "The spectrum has no gap wider than 6 cm⁻¹.", "The dispersion's lines are in the reciprocal axes of the conventional cell, and run from Γ up to the wave that doubles the primitive cell. A point with * is interpolated, which is least sure for the lowest branches, and can make a real mode imaginary, or an imaginary one real. At ζ = 0 the longitudinal modes have their shift for that direction.", "The remaining notes are on the crystal's structure and ground state.", "The crystal lies 8 meV per atom above another structure of this formula, a measured one (COD 1528678) in space group C2/c."]}, "run_times": {"this_property": ["r²SCAN single point, 18 runs (7 atoms): from 9 s to 20 s (both of those: 256 k-points) on 4 vCPUs (AMD EPYC), summing to 4.2 min.", "r²SCAN single point, 125 runs: from 5 s (14 atoms, 128 k-points) to 37 s (56 atoms, 27 k-points) on 16 vCPUs, summing to 34 min.", "r²SCAN DFPT permittivity and Born charges with their ground state (7 atoms, 100 k-points, further k-points of its own for the field's response): 14 s on 16 vCPUs (AMD EPYC).", "phonopy, phonon spectrum and thermal properties from given force constants (7 atoms): 2 s on 4 vCPUs (AMD EPYC).", "phonopy, phonon spectrum and thermal properties from given force constants (7 atoms): 15 s on 1 vCPU (Intel Xeon).", "phonopy, phonon density of states from given force constants (7 atoms): 7 s on 1 vCPU (Intel Xeon).", "phonopy, phonon dispersion from given force constants (7 atoms): 1 s on 1 vCPU (Intel Xeon).", "Together these used 9.4 vCPU-hours."]}}